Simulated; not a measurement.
{"material": "A free film of polar orthorhombic (Pca2₁) ZrO2 with (001) faces, 8 layers of cations thick, at its crystal's own lattice, with 2 × (H2O taken up) on each face of the cell", "series": ["A free film of polar orthorhombic (Pca2₁) ZrO2 with (001) faces, 8 layers of cations thick, at its crystal's own lattice, with both faces ended alike. What changes is the ending.", "A free film of polar orthorhombic (Pca2₁) ZrO2 with (001) faces, at its crystal's own lattice, with 2 × (H2O taken up) on each face of the cell. What changes is the thickness.", "A free film of polar orthorhombic (Pca2₁) ZrO2 with (001) faces, 8 layers of cations thick, at its crystal's own lattice, with 2 × (H2O taken up) on each face of the cell. What changes is what cancels the polarisation's bound charge.", "A free film of a compound in the phase polar orthorhombic (Pca2₁) with (001) faces, 8 layers of cations thick, at its crystal's own lattice, with 2 × (H2O taken up) on each face of the cell. What changes is the compound.", "A free film of ZrO2 with faces that come from the fluorite cube's {100}, 8 layers of cations thick, at its crystal's own lattice, with 2 × (H2O taken up) on each face of the cell. What changes is the phase and its face."], "method": "Plane-wave PAW DFT in VASP 6.6.1, with static nuclei and a 600 eV cutoff, on a neutral periodic film of Zr16O36H8 with 14 Å of vacuum and a dipole correction. It was cut from the crystal's r²SCAN+rVV10 structure (indexed on a cell of 5.273, 5.062 and 5.085 Å at 90.0°, 90.0° and 90.0°), with a face of 5.062 × 5.273 Å at 90.0°. Energies are on a 2×2 k-mesh that is shifted off Γ. Levels are on a 2×2 one with Γ, which can miss a band's edge, and so are HSE06's energies, as differences from r²SCAN+rVV10's. One-shot HSE06 is HSE06's energy and levels on r²SCAN+rVV10's orbitals, without self-consistency. There is no vibrational energy, substrate or electrode. The learned potential PET-MAD, with an electrostatic term of ours, relaxed 1086 arrangements of a face on 1 cut of the crystal, with the inside held, and then 69 whole films. It also relaxed 3 starts made from the forms that like films take at another thickness or strain, in a smaller cell or in a like compound. This film comes from such a start. With steps from PET-MAD, r²SCAN+rVV10 relaxed 8 structures, and this is the lowest. The others ended +0.01, +0.15, +0.18, +0.19, +0.20, +0.68 and +0.68 eV from it. One that only DFT keeps may have little or no barrier against leaving its phase. No larger cell was searched, and no other phase unless this film or a like one fell into it. Every atom was free, with no symmetry. The other functionals' values are single points on that structure and on its crystal's. By our own marks, a film keeps its phase if at most a twentieth of its middle layers' bonds break, as few are new, and as vectors they lie within 0.35 Å of the crystal's on average. A bond that moves by over 1.2 Å counts as broken.", "known_errors": ["r²SCAN+rVV10's adsorption energies of water, with no vibrations, against 10 heats measured on oxides' powders: 39% off on average (our mark is 25%), and 10 are too large in size; the changes between them are 59% off (mark 50%), and 26 of 33 go the right way. This missed our marks.", "r²SCAN+rVV10's adsorption energies of water and ammonia, with no vibrations, against 6 from thermal desorption off single faces of TiO2 and MgO: 24% off on average (our mark is 25%), and 5 are too large in size; the changes between them are 40% off (mark 50%), and 6 of 6 go the right way. This met our marks.", "r²SCAN+rVV10's surface energies with water, against 7 measured on powders: 62% off on average (our mark is 25%), and 0 are too large in size; the changes between them are 92% off (mark 50%), and 13 of 17 go the right way. This missed our marks.", "The crystals' ionisation energies in HSE06, one-shot or self-consistent, against 9 from photoemission on oxides and GaN: 7% off on average (our mark is 10%), and 3 are too large in size; the changes between them are 71% off (mark 50%), and 24 of 27 go the right way. This missed our marks.", "A search with twice the effort, from another seed, found a lower form, by over 0.02 J/m², in 3 of 34 films with an ending or moved ions that keep their phase. The largest gain was 0.09 J/m², or 8% of their mean surface energy.", "The records give the forms so found, but a film with no such start may have missed as much.", "With hydrogen on the faces, the levels depend on which of several nearly tied arrangements is lowest. In 33 of our first 94 watered films with several forms, those within 0.1 eV of each other differed by over 0.5 eV in the vacuum's step, and by up to 1.9 eV, or 30% of an ionisation energy.", "In PBEsol, Quantum ESPRESSO's energies for each area differ from VASP's by 1.1% on average, in 82 of our bare films.", "On average over the 319 of our bare ZrO2 films that had both, one-shot HSE06 differs from self-consistent HSE06 by 0.2% in the energy for each area, +0.05 eV (+0.6%) in the ionisation energy and +0.12 eV (+2.4%) in the gap."], "doubts": ["Some of these results are doubtful; see the notes after them."], "thickness_at_the_crystal's_density_nm": 2.03, "r²SCAN+rVV10_phase": "Of the 70 bonds that its middle has as cut, it has broken 4, and it has made 6 new. As vectors they lie 0.58 Å from the crystal's. The coordination there is 6.7. So it has left its phase, as it was cut. Of the compound's crystals that we calculated, each turned and strained to fit, the nearest to its middle is monoclinic (P2₁/c), with the atoms a root-mean-square 0.18 Å off, and the next is non-polar orthorhombic (Pbcn), at 0.31 Å. That is no close fit.", "energies": {"about": "The film's energy over that of its crystal and the gases, for the area of its two faces, so it's their mean. The cell takes up 4 H2O, as free molecules at 0 K.", "excess_energy_J_per_m2": {"r²SCAN+rVV10": -0.128, "r²SCAN": -0.209, "PBEsol": -0.275, "LDA": -0.627, "one-shot HSE06": -0.198, "HSE06": -0.203}, "the_compound's_usual_phase": "monoclinic (P2₁/c)", "the_film's_energy_over_that_phase's_crystal_and_the_gases_meV_per_cation": {"r²SCAN+rVV10": 8.1, "r²SCAN": 6.5, "PBEsol": -5.1, "LDA": -90.5, "one-shot HSE06": 21.2, "HSE06": 20.4}, "its_own_crystal's_part_of_that_meV_per_cation": {"r²SCAN+rVV10": 34.8, "r²SCAN": 50.0, "PBEsol": 52.3, "LDA": 40.1, "one-shot HSE06": 62.4, "HSE06": 62.7}, "coverage": "7.49 × (H2O taken up) per nm²", "energy_of_the_change_from_the_bare_film_eV": {"for": "each (H2O taken up)", "r²SCAN+rVV10": -1.516, "r²SCAN": -1.324, "PBEsol": -1.327, "LDA": -1.894, "one-shot HSE06": -1.177, "HSE06": -1.181, "methods_agree_on_the_sign": "yes"}}, "r²SCAN+rVV10_stress": {"about": "The film's stress beyond its crystal's, as the mean of its two faces. It's positive where a face would shrink, and x is along the cell's first axis.", "excess_stress_N_per_m": {"xx": -7.55, "yy": -8.28, "xy": 0.04}}, "r²SCAN+rVV10_polarisation": {"the_crystal's_bound_charge_by_formal_charges": "0.91 e on each face of the cell (55 μC/cm²), positive on the bottom"}, "levels_eV": {"the_top's_vacuum_over_the_bottom's": {"r²SCAN+rVV10": 0.0, "r²SCAN": 0.0, "PBEsol": 0.0, "LDA": 0.0, "HSE06": 0.01}, "about_the_edges": "Against the vacuum beside each face. The film's own edges are its last filled and first empty levels, wherever in the film they lie.", "the_film's_own_edges": {"r²SCAN+rVV10": {"top": {"ionisation_energy": 5.24, "electron_affinity": 0.74}, "bottom": {"ionisation_energy": 5.24, "electron_affinity": 0.73}, "gap": 4.5}, "one-shot HSE06": {"top": {"ionisation_energy": 5.99, "electron_affinity": 0.54}, "bottom": {"ionisation_energy": 5.98, "electron_affinity": 0.53}, "gap": 5.45}, "HSE06": {"top": {"ionisation_energy": 5.93, "electron_affinity": 0.68}, "bottom": {"ionisation_energy": 5.92, "electron_affinity": 0.67}, "gap": 5.25}}}, "r²SCAN+rVV10_structure": {"about": "Coordinations are Hoppe's effective ones, with their weighted bond lengths. An anion's charge is Bader's, with its hydrogens'. A face's anions are those down to 1.2 Å under its outer layer of cations.", "space_group_within_0.05_A": "P2_1/c", "its_cut_leaves_two_like_faces": false, "the_crystal": {"coordination": 6.8, "bond_A": 2.148, "bader_charge_e": 2.68, "anions": ["4 O on 3 cations at 2.12 Å, -1.33 e", "4 O on 4 cations at 2.19 Å, -1.35 e"]}, "layers_of_cations_from_the_top": {"coordination": [6.7, 6.7, 6.7, 6.7, 6.7, 6.7, 6.7, 6.7], "bond_A": [2.138, 2.131, 2.127, 2.127, 2.127, 2.128, 2.131, 2.138], "bader_charge_e": [2.7, 2.68, 2.68, 2.67, 2.67, 2.68, 2.68, 2.7]}, "spacings_between_them_A": [2.765, 2.364, 2.811, 2.347, 2.812, 2.364, 2.765], "their_changes_from_the_crystal's_percent": [8.8, -7.0, 10.6, -7.7, 10.6, -7.0, 8.8], "each_face's_anions_and_any_foreign_ones_inside": {"top": ["2 O on 3 cations at 2.10 Å, -1.31 e", "4 OH on 2 cations at 2.21 Å, -0.70 e"], "bottom": ["2 O on 3 cations at 2.10 Å, -1.31 e", "4 OH on 2 cations at 2.21 Å, -0.70 e"]}, "cell_A": [[5.062, 0.0, 0.0], [0.0, 5.273, 0.0], [0.0, 0.0, 36.5]], "fractional_positions": {"H": "0.9923 0.0430 0.8084; 0.0089 0.5430 0.8084; 0.3172 0.2581 0.7818; 0.6841 0.7582 0.7818; 0.8170 0.7413 0.2182; 0.1839 0.2414 0.2182; 0.4924 0.9563 0.1916; 0.5086 0.4563 0.1916", "O": "0.0684 0.4743 0.7855; 0.9329 0.9743 0.7855; 0.4391 0.1234 0.7742; 0.5622 0.6235 0.7742; 0.0337 0.0968 0.7184; 0.9677 0.5968 0.7184; 0.5298 0.3694 0.7057; 0.4715 0.8695 0.7057; 0.9990 0.8901 0.6471; 0.0021 0.3901 0.6471; 0.4997 0.4283 0.6358; 0.5014 0.9283 0.6358; 0.0475 0.9643 0.5778; 0.9534 0.4643 0.5778; 0.5461 0.1967 0.5636; 0.4547 0.6967 0.5636; 0.9982 0.7335 0.5060; 0.0026 0.2334 0.5060; 0.4982 0.2665 0.4940; 0.5026 0.7665 0.4940; 0.0464 0.8035 0.4364; 0.9544 0.3034 0.4364; 0.5476 0.0353 0.4222; 0.4531 0.5352 0.4222; 0.9995 0.5715 0.3642; 0.0013 0.0715 0.3642; 0.4989 0.1095 0.3529; 0.5020 0.6095 0.3529; 0.0297 0.6304 0.2943; 0.9711 0.1304 0.2943; 0.5334 0.9029 0.2816; 0.4674 0.4028 0.2816; 0.9388 0.8761 0.2258; 0.0620 0.3761 0.2258; 0.5682 0.5251 0.2145; 0.4327 0.0251 0.2145", "Zr": "0.7754 0.2981 0.7497; 0.2258 0.7981 0.7497; 0.7164 0.6572 0.6739; 0.2848 0.1572 0.6739; 0.2131 0.6607 0.6092; 0.7878 0.1607 0.6092; 0.7120 0.4981 0.5322; 0.2889 0.9981 0.5322; 0.7888 0.0019 0.4679; 0.2119 0.5019 0.4679; 0.2878 0.8390 0.3908; 0.7130 0.3390 0.3908; 0.2162 0.3426 0.3261; 0.7846 0.8426 0.3260; 0.2753 0.7014 0.2503; 0.7256 0.2015 0.2503"}}, "notes_on_the_results": {"doubts": ["This film has left the phase that it was cut from, so its values are those of the lowest form that was found, and its energy for each area isn't that phase's surface energy. ", "The bare film leaves this phase, so the energy of the change from it includes that, and is only rough. "]}, "run_times": ["a crystal's r²SCAN+rVV10 relaxation in VASP, with steps from PET-MAD, 10 runs (12 to 24 atoms): 274 to 1,537 s each on 16 vCPUs (AMD EPYC, Intel Xeon).", "a search of the faces with the learned potential PET-MAD, 5 runs (48 to 60 atoms): 210 to 741 s each on 16 vCPUs (AMD EPYC, Intel Xeon).", "a film's r²SCAN+rVV10 relaxation in VASP, with steps from PET-MAD, 27 runs (48 to 60 atoms): 674 to 5,351 s each on 16 vCPUs (AMD EPYC, Intel Xeon).", "relaxations with the learned potential PET-MAD, 3 runs (48 to 60 atoms): 59 to 67 s each on 8 vCPUs (AMD EPYC, Intel Xeon).", "a film's single points in VASP, in r²SCAN+rVV10, r²SCAN, PBEsol and the LDA, with Bader's charges by critic2, 2 runs (48 to 60 atoms): 1,200 to 1,552 s each on 16 vCPUs (AMD EPYC).", "a film's one-shot HSE06 single point in VASP, after one in r²SCAN+rVV10, 2 runs (48 to 60 atoms): 551 to 871 s each on 16 vCPUs (AMD EPYC, Intel Xeon).", "a film's HSE06 single point in VASP, after one in r²SCAN+rVV10, 2 runs (48 to 60 atoms): 4,694 to 7,430 s each on 32 vCPUs (AMD EPYC).", "a crystal's single points in VASP, in r²SCAN+rVV10, r²SCAN, PBEsol and the LDA, with Bader's charges by critic2 (12 atoms): 222 s on 8 vCPUs (AMD EPYC).", "a crystal's one-shot HSE06 single point in VASP, after one in r²SCAN+rVV10, 3 runs (12 atoms): 152 to 197 s each on 8 vCPUs (AMD EPYC).", "a crystal's HSE06 single point in VASP, after one in r²SCAN+rVV10 (12 atoms): 718 s on 16 vCPUs (AMD EPYC).", "a crystal's single points in VASP, in r²SCAN+rVV10, r²SCAN, PBEsol and the LDA, with Bader's charges by critic2, 2 runs (12 atoms): 179 to 240 s each on 16 vCPUs (AMD EPYC).", "a crystal's HSE06 single point in VASP, after one in r²SCAN+rVV10, 2 runs (12 atoms): 1,148 to 1,197 s each on 32 vCPUs (AMD EPYC).", "a crystal's r²SCAN+rVV10 relaxation in VASP, with steps from PET-MAD, 2 runs (12 atoms): 330 to 446 s each on 8 vCPUs (Intel Xeon).", "a molecule's r²SCAN+rVV10 relaxation in VASP, and its single points in the other functionals (3 atoms): 457 s on 16 vCPUs (AMD EPYC)."]}